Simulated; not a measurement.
{"formula": "SrSbO2Cl", "space_group": "Cmcm", "property": "orbital make-up of the electronic states", "method": {"name": "r²SCAN, with Löwdin's projections of the states", "program": "our DFT code", "known_error": "In our tests on 61 crystals, our DFT code and VASP agreed within 0.05 eV on a centre and 1 point on a share nine times in ten, but another choice of orbitals often changes a share by 10 to 60% of itself, and typically moves a centre by 0.1 eV, or by 0.3 for an early metal's d and 0.7 for a metal's p."}, "notes": ["Our DFT code projects the states on free atoms' orbitals, made orthogonal by Löwdin's method, and our own script averages over energy, so counts and shares are approximate.", "A shell's centre is the mean energy of the middle 80% of its filled states, over all its element's atoms, and its marks are the means around their 10% and 90% points. Its count includes its share of the bonds, so a formally empty shell has one too.", "What a shell has below the lowest energy that is counted, as in the 2s bands of N, O and F, is left out, so its count can be short.", "Energies are from the valence-band top, and states are counted down to −12 eV, or −17 for Sb 5s. A shell may have gaps between its marks, so its centre is a mean and needn't be a level. Weight in a distant band can pull a mark far out, and the centre too.", "The shares of the highest filled and the lowest empty state are means over any states that are degenerate with them. Those within 0.3 eV can differ, since a flatter band nearby can outweigh that state.", "The rest of the states lies in shells that aren't named, such as most elements' outer s, or in no orbital, as between the atoms. Most metals' empty p shells aren't projected on, so their neighbours' counts and shares take in part of that weight.", "The empty d shell of Sr is projected on for the shares, and not for the counts.", "The d shell of Sr is wide enough to take in part of the neighbours' states, so its weight in the filled states can be too high.", "These states are calculated without spin–orbit coupling, which would split Sb 5p.", "The remaining notes are on the crystal's structure and ground state.", "The gap in r²SCAN is typically 20 to 30% too narrow, by our tests."], "values": {"filled_shells": {"Sb 5s": {"electrons_per_atom": 1.5, "centre_eV": -6.42, "lower_mark_eV": -9.4, "upper_mark_eV": -0.5}, "Sb 5p": {"electrons_per_atom": 1.6, "centre_eV": -3.57, "lower_mark_eV": -5.4, "upper_mark_eV": -0.5}, "O 2p": {"electrons_per_atom": 5.1, "centre_eV": -3.1, "lower_mark_eV": -6.1, "upper_mark_eV": -1.4}, "Cl 3p": {"electrons_per_atom": 5.7, "centre_eV": -2.76, "lower_mark_eV": -3.8, "upper_mark_eV": -1.9}}, "shares_within_0.3_eV_of_the_valence_band_top_percent": {"O 2p": 44, "Sb 5p": 20, "Sb 5s": 19, "Cl 3p": 9, "Sr 4d": 3, "the rest": 4}, "shares_within_0.3_eV_of_the_conduction_band_bottom_percent": {"Sb 5p": 59, "Sr 4d": 7, "Cl 3p": 3, "O 2p": 2, "the rest": 27}, "shares_of_the_highest_filled_state_percent": {"O 2p": 47, "Sb 5s": 19, "Sb 5p": 18, "Cl 3p": 9, "Sr 4d": 3, "the rest": 4}, "shares_of_the_lowest_empty_state_percent": {"Sb 5p": 59, "Sr 4d": 4, "Cl 3p": 2, "the rest": 34}}, "structure": {"cell": {"a": 5.672, "b": 12.153, "c": 5.459}, "sites": [["Sr", "4c", 0, 0.1216, 0.25], ["Sb", "4c", 0, 0.4248, 0.25], ["O", "8e", 0.2753, 0, 0], ["Cl", "4c", 0, 0.7563, 0.25]], "relaxed_in": "r²SCAN", "starting_structure": "a calculated one, made by putting other elements into a structure from the Materials Project or the Crystallography Open Database and relaxing it with the learned potential PET-OMat"}, "ground_state": {"method": "r²SCAN", "program": "our DFT code", "energy_above_hull_meV_per_atom": 0, "magnetic_order": "none"}, "run_times": {"this_property": ["Our DFT code, r²SCAN single point with density of states, 2 runs (10 atoms, 5×5×5 k-mesh, 1,210-point k-mesh for the density of states): 9 to 13 s each on 16 vCPUs (AMD EPYC).", "Of these, the runs added for the analysis of the shells (methods run: r²SCAN) used 2.4 vCPU-minutes.", "Of these, the runs added for the analysis of the band edges (methods run: r²SCAN) used 3.5 vCPU-minutes.", "A calculation may also rest on runs that weren't added for it."]}}